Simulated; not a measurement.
{"formula": "LaMnSbO6", "space_group": "P312", "property": "lattice thermal conductivity", "of": {"temperature_K": 600}, "method": {"name": "the phonons' Boltzmann equation with three-phonon, four-phonon and isotope scattering but none by spins, and wave-like tunnelling between branches, on forces from r²SCAN+U", "program": "The DFT code, phono3py 4.13 and FourPhonon 1.3, with our own scripts for the force constants", "known_error": "In our test of r²SCAN near 300 K on 44 crystals that are bonded in three dimensions, it lay typically 13% above single crystals' measured values and 50% above polycrystals', and one in ten was off by a factor of 2. None of those was a metal or a magnet, or held hydrogen."}, "notes": ["The crystal is taken as perfectly ordered, and any mixing of its elements on one kind of site, as in a solid solution, would usually lower the conductivity, and greatly if their masses differ widely.", "The conductivity is a mean over directions, for the perfect lattice as it is at 0 K, whether or not that survives to this temperature.", "The force constants were fitted to the forces in 78 randomly displaced supercells, with Born charges found by perturbation theory with PBEsol+U, on the crystal as relaxed in that, with a U of 3.9 eV on Mn.", "The strongest bonds set the cubic forces' share, which says little of a loosely held atom.", "The carriers' medians are weighted by the heat that each mode carries, and that of the free path needn't be the product of the other two. These medians follow whichever modes still carry the heat, so more scattering can raise them.", "Branches are counted from the lowest at each wavevector.", "The phonons' mesh has 1,089 wavevectors, and a listed mode's share of the heat is that of all its equivalent wavevectors together. The modes nearest Γ also stand for the longer waves that the mesh misses, so their shares, and those of the lowest frequencies, depend on the mesh.", "Tunnelling between branches is in the conductivity, and is left out of the shares of the heat and of the medians.", "The heat capacity and the diffusivity too are the vibrations' alone.", "Wavevectors q are in the reciprocal axes of the conventional cell.", "The values leave out spin–orbit coupling.", "The remaining notes are on the crystal's structure and ground state.", "In our tests on oxides, the gap in r²SCAN with a U missed measured ones by 0.5 eV on average, and was about as often too wide as too narrow.", "r²SCAN+U can choose the wrong magnetic order, or give one to a crystal that really has none."], "caution": "Some of these results are doubtful; see the notes after them.", "values": {"conductivity_W_per_m_K": 4.2, "conductivity_by_axis_W_per_m_K": {"a": 4.6, "b": 4.6, "c": 3.5}, "isotopically_pure_conductivity_W_per_m_K": 4.2, "conductivity_in_100_nm_grains_W_per_m_K": 3.4, "conductivity_by_axis_within_one_100_nm_grain_W_per_m_K": {"a": 3.7, "b": 3.7, "c": 2.8}, "frequency_below_which_heat_is_carried_in_100_nm_grains_cm-1": {"50%": 81, "90%": 286}, "percent_of_heat_by_the_lowest_three_branches_in_100_nm_grains": 69, "lattice_thermal_diffusivity_mm2_per_s": 1.5, "isochoric_heat_capacity_MJ_per_m3_K": 2.88, "heat_carriers": {"median_free_path_nm": 12, "median_speed_km_per_s": 2.9, "median_lifetime_ps": 4.6, "percent_of_heat_capacity_that_carries_half_the_heat": 1.5}, "frequency_below_which_heat_is_carried_cm-1": {"50%": 72, "90%": 233}, "percent_of_heat_by_frequency_cm-1": {"0 to 50": 28, "50 to 100": 42, "100 to 150": 10, "150 to 200": 7, "200 to 250": 3, "250 to 300": 2, "300 to 350": 3, "over 350": 4}, "percent_of_heat_by_branch": {"1": 23, "2": 25, "3": 28, "4": 3, "5": 2, "6": 5, "7 to 27": 15}, "modes_that_carry_the_most_heat": [{"branch": 3, "at": "q = (1/11, 0, 0)", "equivalent_wavevectors": 6, "frequency_cm-1": 47, "speed_km_per_s": 6.6, "lifetime_ps": 22, "percent_of_heat": 8.3}, {"branch": 3, "at": "q = (1/11, 0, 1/9)", "equivalent_wavevectors": 12, "frequency_cm-1": 60, "speed_km_per_s": 6.0, "lifetime_ps": 7.1, "percent_of_heat": 4.0}, {"branch": 2, "at": "q = (1/11, 0, 1/9)", "equivalent_wavevectors": 12, "frequency_cm-1": 33, "speed_km_per_s": 3.8, "lifetime_ps": 16, "percent_of_heat": 3.5}, {"branch": 1, "at": "q = (1/11, 0, 1/9)", "equivalent_wavevectors": 12, "frequency_cm-1": 30, "speed_km_per_s": 3.4, "lifetime_ps": 18, "percent_of_heat": 3.2}, {"branch": 3, "at": "q = (0, 0, 1/9)", "equivalent_wavevectors": 2, "frequency_cm-1": 40, "speed_km_per_s": 5.5, "lifetime_ps": 26, "percent_of_heat": 2.7}, {"branch": 2, "at": "q = (1/11, 0, 0)", "equivalent_wavevectors": 6, "frequency_cm-1": 27, "speed_km_per_s": 3.9, "lifetime_ps": 15, "percent_of_heat": 1.9}, {"branch": 3, "at": "q = (1/11, 1/11, 0)", "equivalent_wavevectors": 6, "frequency_cm-1": 78, "speed_km_per_s": 5.9, "lifetime_ps": 7.5, "percent_of_heat": 1.7}, {"branch": 2, "at": "q = (1/11, 1/11, 0)", "equivalent_wavevectors": 6, "frequency_cm-1": 41, "speed_km_per_s": 3.5, "lifetime_ps": 16, "percent_of_heat": 1.3}], "heat_capacity_weighted_anharmonic_linewidth_percent_of_frequency": 2.2, "cubic_forces_at_classical_thermal_displacements_percent_of_harmonic": 19, "four_phonon_percent_of_heat_carrying_phonons_scattering": 9, "tunnelling_percent_of_conductivity": 8}, "structure": {"cell": {"a": 5.13, "c": 5.225}, "sites": [["La", "1a", 0, 0, 0], ["Mn", "1d", "1/3", "2/3", 0.5], ["Sb", "1f", "2/3", "1/3", 0.5], ["O", "6l", 0.0107, 0.379, 0.2926]], "relaxed_in": "r²SCAN+U (U = 1.7 eV on Mn)", "starting_structure": "a calculated one, made by putting other elements into a structure from the Materials Project or the Crystallography Open Database and relaxing it with the learned potential PET-OMat"}, "ground_state": {"method": "r²SCAN+U", "program": "dft", "energy_above_hull_meV_per_atom": 0, "magnetic_order": "antiferromagnetic"}, "notes_on_the_results": {"notes": ["The forces are those of the antiferromagnetic state that was calculated, at 0 K. Its spins then have less symmetry than the crystal, so the fit averages the force constants over their domains, and misses the harmonic forces by 0.8%. Heat that the spins carry is left out, and so is their scattering of phonons. That scattering would lower the lattice's part, above all where the spins are disordered. In our test at 300 K, MnF₂, MnO and MnTe, and NiO and Fe₂O₃ with a U, came out at 0.7 to 1.4 times their measured conductivities, but Cr₂O₃ at 3.4 times.", "The conductivity would be 9% higher without four-phonon scattering, and 1% higher in the relaxation-time approximation.", "Our own correction for the longest sound waves, which phono3py's mesh samples poorly, gives 10% of the conductivity.", "The grains' walls are taken to scatter every phonon. The conductivity in grains includes 0.34 W/(m K) of tunnelling, which was calculated again with the walls' scattering added to the modes' widths. The values by axis within one grain include tunnelling.", "Tunnelling isn't calculated again for the mean values without four-phonon scattering and with one isotope of each element, but is held at 0.34 W/(m K).", "By the fitted force constants, the lowest optical mode at Γ is 121 cm⁻¹, moving the atoms mostly perpendicular to c, with 66% of its kinetic energy on La, 14% on O and 14% on Sb; and the lowest mode of the waves that double the cell, at L, is 38 cm⁻¹, moving the atoms mostly perpendicular to c, with 55% of its kinetic energy on La, 20% on Sb and 18% on O. Under 40 cm⁻¹ the fit can be off by tens of cm⁻¹, and can hide a weak instability. A mode can be low because its atoms are heavy, so these shares needn't show which atom is held most loosely.", "A separate calculation of its harmonic spectrum, by frozen waves, found no imaginary mode at its own wavevectors."]}, "run_times": {"this_property": ["Drawing of randomly displaced supercells: 2 s on 4 vCPUs (AMD EPYC).", "r²SCAN+U single point, 58 runs (spin-polarised): from 11 s (54 atoms, 6 k-points) to 94 s (90 atoms, 6 k-points) on 16 vCPUs, summing to 30 min.", "r²SCAN+U single point, 4 runs (spin-polarised): from 3 s (72 atoms, 2×2×2 k-mesh) to 4 s (90 atoms, 2×2×2 k-mesh) on one H100 GPU, summing to 15 s.", "r²SCAN+U single point, 20 runs (spin-polarised): from 22 s (54 atoms, 4 k-points) to 2.2 min (72 atoms, 2×2×2 k-mesh) on 4 vCPUs, summing to 23 min.", "PBEsol+U single point, 2 runs (18 atoms, spin-polarised): 30 s (45 k-points) and 99 s (180 k-points) on 4 vCPUs (Intel Xeon).", "PBEsol+U relaxation (18 atoms, 45 k-points, spin-polarised, 6 steps): 14 s on 16 vCPUs (AMD EPYC).", "PBEsol+U single point with band energies (18 atoms, 180 k-points, bands at 80 k-points, spin-polarised): 55 s on 16 vCPUs (Intel Xeon).", "PBEsol+U single point with band energies, 2 runs (18 atoms, 180 k-points, spin-polarised): 60 s (bands at 39 k-points) and 96 s (bands at 42 k-points) on 4 vCPUs (Intel Xeon).", "PBEsol+U DFPT permittivity and Born charges with their ground state (18 atoms, 75 k-points, 144-point k-mesh for the field's response in a reduced basis, spin-polarised): 2.5 min on one H100 GPU.", "phono3py and FourPhonon, phonon Boltzmann transport with three-phonon scattering and randomly sampled four-phonon processes, after a fit of force constants to given forces (9 atoms, 1,089 three-phonon q-points): 4.1 min on 16 vCPUs (AMD EPYC).", "Together these used 11 vCPU-hours and 2.8 min of an H100."]}}